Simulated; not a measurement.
{"material": "amorphous SiO₂/largely crystalline HfO₂ with an oxide layer of 75% Sr and 25% Ga", "family": "dipole layers between amorphous silica and largely crystalline hafnia", "design": {"dopant": "Sr", "codopant": "Ga", "share": 25}, "added_cations_1e14_per_cm2": {"Ga": 1.81, "Sr": 5.44}, "method": "Learned potentials made this structure. NEP89 quenched the two films, and PET-MAD relaxed them, and then, with every mass set to 25 u, melted the middle of the stack at 5000 K, held it at 3200 K for 4.5 ps, cooled it to 1400 K in 9 ps and then to 100 K, and relaxed it. r²SCAN at 500 eV (PAW, Γ point, dipole correction) then relaxed it for up to 12 steps, towards 0.12 eV/Å. Atoms tagged 0 stayed where the potentials put them, and those tagged 2 moved as one body. The undoped stacks' and crystalline oxides' values were calculated beforehand in the DFT code, with the same PAW files. A threshold shift is the vacuum step of a blank, which is the same stack with a layer of HfO₂, less this stack's.", "check_against_measurements": "This method missed its check: for six elements, differences between mean shifts were 0.32 V off, where 0.25 was allowed and predicting no change gives 0.44. That supports a large change's direction, and not its size. The other quantities are unchecked. No measured shift was compared for Ga. Measured with Sr alone, in other stacks: the most negative of five caps of unknown dose (Kirsch et al., Applied Physics Letters, 2008), whose shifts were 0.25 to 0.6 V in size (Sivasubramani et al., VLSI Symposium 2007).", "limits": "There is no silicon channel, gate metal or fixed charge, and the layer was put at the interface by hand. The potentials have no explicit long-range electrostatics. PET-MAD's energies favour large dipoles more than r²SCAN's do, so it probably exaggerates differences between layers. The slab's free faces can set its gap. The melt's height is fixed by an assumed volume for each oxide, which the added thickness mostly repeats.", "note": "This is one small glass. Its step scatters from glass to glass by 0.6 to 1.2 V, depending on the layer, so only the mean of many is a prediction. A state's shares are as the DFT code divides it among the atoms, and another division would give other shares.", "zero_of_the_shifts": "The blank only adds HfO₂ to HfO₂, which should shift nothing, yet its vacuum step lies 0.26 ± 0.05 V from that of the stack with no layer, for an unknown cause. So the zero of these shifts is unsure by about that much, and those from the blank were mostly more negative than the measured ones.", "threshold_shift_of_all_cells_V": {"mean": -0.777, "standard_error": 0.074, "cells": 128, "mean_from_the_stack_with_no_layer": -0.512}, "r2SCAN": {"vacuum_step_hafnia_less_silica_eV": -1.821, "slab_gap_eV": 3.833, "highest_filled_state_shares": {"Si": 0.04, "O": 0.94, "Hf": 0.0, "Sr": 0.02, "Ga": 0.0}, "lowest_empty_state_shares": {"Si": 0.0, "O": 0.42, "Hf": 0.52, "Sr": 0.01, "Ga": 0.05}, "threshold_shift_V": 0.295, "largest_force_left_eV_per_angstrom": 0.065, "dopants": {"Ga": {"effective_coordination_number": 4.34, "oxygen_bond_angstrom": 1.898, "share_of_its_oxygens_on_Si": 0.11, "share_of_its_oxygens_on_Hf": 0.89}, "Sr": {"effective_coordination_number": 5.36, "oxygen_bond_angstrom": 2.535, "share_of_its_oxygens_on_Si": 0.45, "share_of_its_oxygens_on_Hf": 0.55}}, "Si_O_Si_bridges": 44, "oxygens_on_one_Si": 8, "O_O_bonds": 0}, "structure_from_the_learned_potentials": {"cell_angstrom": [10.5, 10.5, 29.0], "elements": "Si Si O O Si O Si O Si Si O O O O O O Si O O Si O O Si O O O O O Si O O O O Si O O Si Si O O Si O Si Si O O Si Si O O O O O O Si O O O O O O O Si O O Si O Si Si O O Si O O O Hf Hf O Hf Hf O Hf Hf O O O O O O Hf O O O O O O O O O Hf Hf O O O Hf Hf O O O Hf O O O O Hf O Hf O O Hf Hf O Hf Hf Hf Hf O O O O O Hf O Hf O O O O O Hf O O O Hf Sr Sr O O O O O Sr Sr Ga O Ga O Sr Sr O O", "tags": "10101111000111100010000110110000000110011110001110101001110001100001000111221222111212212211122122212112111212222121112212112121112222112121112211111111111111111", "positions_angstrom": [[0.152, 5.063, 11.021], [3.743, 7.962, 6.351], [0.663, 6.767, 13.854], [6.683, 7.696, 8.246], [5.529, 6.528, 12.155], [1.364, 8.032, 9.584], [6.006, 9.637, 12.374], [2.693, 5.598, 9.385], [7.82, 4.75, 7.404], [2.595, 2.684, 7.68], [5.491, 1.182, 6.517], [1.755, 0.87, 13.559], [3.934, 6.195, 12.01], [3.453, 3.426, 12.422], [5.607, 9.976, 10.832], [7.615, 5.301, 8.922], [2.109, 6.927, 8.66], [10.08, 1.79, 8.517], [6.246, 6.677, 10.696], [6.416, 6.373, 9.13], [4.412, 10.348, 8.479], [3.906, 3.559, 8.0], [4.159, 0.345, 6.943], [7.625, 9.819, 12.393], [8.842, 7.695, 13.066], [9.396, 4.462, 7.241], [2.915, 5.158, 14.165], [4.2, 1.569, 10.616], [6.806, 7.455, 6.634], [1.114, 6.364, 7.528], [6.284, 1.548, 9.014], [2.072, 2.208, 9.117], [2.573, 7.153, 5.499], [4.028, 4.717, 9.12], [5.128, 5.672, 8.468], [0.036, 3.685, 10.207], [10.241, 7.844, 9.664], [6.64, 1.864, 7.448], [7.368, 5.939, 6.379], [1.574, 5.134, 11.76], [0.341, 1.077, 12.804], [9.58, 5.211, 12.248], [9.058, 9.109, 12.274], [9.496, 8.738, 6.706], [3.752, 9.564, 6.051], [1.523, 3.654, 7.007], [4.676, 2.866, 11.487], [0.56, 2.202, 9.775], [4.739, 4.11, 10.41], [0.493, 5.216, 5.311], [5.997, 2.642, 12.299], [6.892, 3.44, 7.171], [10.119, 10.078, 12.993], [9.544, 8.254, 8.267], [1.056, 6.641, 5.936], [10.188, 6.263, 10.03], [9.55, 8.764, 10.775], [9.891, 2.139, 13.575], [3.296, 7.754, 7.915], [2.926, 1.389, 6.79], [8.011, 1.134, 7.051], [0.496, 1.328, 11.155], [2.974, 4.98, 12.58], [10.473, 7.84, 5.754], [5.292, 7.533, 6.018], [9.605, 1.288, 7.023], [10.063, 10.273, 6.641], [5.142, 0.598, 9.744], [0.107, 3.94, 6.303], [7.954, 8.522, 6.164], [10.096, 2.412, 5.914], [9.696, 6.345, 13.48], [8.264, 2.457, 20.015], [8.208, 7.529, 17.767], [1.776, 4.078, 21.872], [8.496, 0.577, 23.254], [5.679, 0.626, 15.51], [4.494, 7.583, 21.678], [3.249, 0.579, 23.263], [5.91, 2.329, 22.153], [5.662, 7.657, 17.987], [1.488, 9.549, 18.212], [1.314, 2.36, 18.144], [9.746, 4.081, 21.668], [2.742, 3.726, 18.566], [9.745, 0.58, 21.672], [4.545, 2.333, 23.63], [5.693, 9.361, 20.01], [4.495, 0.583, 21.676], [0.662, 5.829, 22.154], [5.283, 0.128, 17.658], [6.34, 5.665, 16.237], [0.319, 2.35, 19.958], [9.744, 7.58, 21.669], [1.775, 7.581, 21.874], [0.01, 0.567, 17.974], [9.793, 2.332, 23.628], [7.353, 9.33, 23.678], [7.352, 5.825, 23.683], [6.978, 9.294, 18.014], [5.91, 9.329, 22.156], [5.37, 2.212, 19.913], [8.959, 5.575, 14.675], [2.102, 2.33, 23.689], [9.546, 7.6, 19.474], [9.294, 0.672, 19.62], [3.271, 6.018, 19.469], [2.103, 9.33, 23.688], [0.38, 9.431, 20.025], [3.247, 7.58, 23.265], [7.024, 0.579, 21.862], [4.495, 4.087, 21.678], [1.775, 0.58, 21.875], [3.204, 9.023, 19.177], [0.662, 2.329, 22.157], [7.76, 0.897, 18.117], [6.964, 5.789, 18.038], [5.731, 5.786, 19.947], [9.794, 9.326, 23.628], [8.498, 7.576, 23.255], [9.432, 4.17, 19.573], [7.351, 2.327, 23.677], [4.4, 0.389, 19.415], [4.53, 7.584, 19.587], [0.661, 9.329, 22.157], [1.641, 5.712, 18.333], [7.025, 4.079, 21.863], [0.266, 4.2, 17.936], [6.873, 2.111, 15.344], [8.379, 9.333, 19.558], [7.021, 7.577, 21.87], [3.247, 4.079, 23.264], [9.794, 5.827, 23.625], [8.498, 4.077, 23.253], [0.393, 5.816, 20.05], [8.106, 4.018, 17.998], [4.544, 5.83, 23.64], [2.596, 0.905, 18.714], [2.102, 5.83, 23.684], [4.406, 4.176, 19.555], [0.659, 7.642, 18.156], [8.414, 5.913, 19.716], [4.546, 9.332, 23.634], [5.908, 5.827, 22.161], [7.834, 3.608, 13.29], [9.103, 1.016, 15.79], [7.167, 9.665, 16.021], [2.207, 6.001, 16.549], [1.133, 2.187, 16.154], [6.221, 5.593, 13.236], [5.4, 10.399, 13.656], [7.156, 7.333, 14.91], [0.766, 4.47, 15.199], [6.984, 2.573, 18.579], [5.61, 3.876, 18.038], [2.26, 0.928, 15.311], [1.991, 9.78, 16.239], [2.526, 7.607, 14.838], [4.885, 4.032, 15.285], [5.616, 8.077, 12.752], [3.941, 1.609, 15.563]]}, "structure_after_r2SCAN": {"cell_angstrom": [10.5, 10.5, 29.0], "elements": "Si Si O O Si O Si O Si Si O O O O O O Si O O Si O O Si O O O O O Si O O O O Si O O Si Si O O Si O Si Si O O Si Si O O O O O O Si O O O O O O O Si O O Si O Si Si O O Si O O O Hf Hf O Hf Hf O Hf Hf O O O O O O Hf O O O O O O O O O Hf Hf O O O Hf Hf O O O Hf O O O O Hf O Hf O O Hf Hf O Hf Hf Hf Hf O O O O O Hf O Hf O O O O O Hf O O O Hf Sr Sr O O O O O Sr Sr Ga O Ga O Sr Sr O O", "tags": "10101111000111100010000110110000000110011110001110101001110001100001000111221222111212212211122122212112111212222121112212112121112222112121112211111111111111111", "positions_angstrom": [[0.104, 5.088, 10.974], [3.743, 7.962, 6.351], [0.581, 6.876, 13.681], [6.683, 7.696, 8.246], [5.49, 6.56, 12.109], [1.366, 8.029, 9.594], [5.939, 9.66, 12.33], [2.687, 5.589, 9.377], [7.82, 4.75, 7.404], [2.595, 2.684, 7.68], [5.491, 1.182, 6.517], [1.701, 0.913, 13.458], [3.902, 6.241, 11.888], [3.39, 3.494, 12.376], [5.556, 9.97, 10.793], [7.615, 5.301, 8.922], [2.109, 6.927, 8.66], [10.08, 1.79, 8.517], [6.265, 6.7, 10.69], [6.416, 6.373, 9.13], [4.412, 10.348, 8.479], [3.906, 3.559, 8.0], [4.159, 0.345, 6.943], [7.556, 9.878, 12.345], [8.733, 7.739, 12.962], [9.396, 4.462, 7.241], [2.88, 5.296, 14.079], [4.174, 1.586, 10.606], [6.806, 7.455, 6.634], [1.114, 6.364, 7.528], [6.284, 1.548, 9.014], [2.072, 2.208, 9.117], [2.573, 7.153, 5.499], [4.028, 4.717, 9.12], [5.128, 5.672, 8.468], [0.025, 3.704, 10.171], [10.242, 7.875, 9.66], [6.64, 1.864, 7.448], [7.368, 5.939, 6.379], [1.522, 5.177, 11.72], [0.276, 1.124, 12.738], [9.52, 5.233, 12.191], [8.993, 9.169, 12.22], [9.496, 8.738, 6.706], [3.752, 9.564, 6.051], [1.523, 3.654, 7.007], [4.624, 2.883, 11.484], [0.555, 2.221, 9.751], [4.759, 4.108, 10.401], [0.493, 5.216, 5.311], [5.901, 2.63, 12.354], [6.892, 3.44, 7.171], [10.014, 10.148, 12.992], [9.544, 8.254, 8.267], [1.056, 6.641, 5.936], [10.142, 6.298, 10.011], [9.559, 8.839, 10.753], [9.842, 2.219, 13.476], [3.296, 7.754, 7.915], [2.926, 1.389, 6.79], [8.011, 1.134, 7.051], [0.439, 1.323, 11.102], [2.933, 5.06, 12.501], [10.473, 7.84, 5.754], [5.292, 7.533, 6.018], [9.605, 1.288, 7.023], [10.063, 10.273, 6.641], [5.122, 0.618, 9.73], [0.107, 3.94, 6.303], [7.954, 8.522, 6.164], [10.096, 2.412, 5.914], [9.612, 6.412, 13.381], [8.03, 2.622, 19.864], [7.999, 7.68, 17.614], [1.52, 4.243, 21.705], [8.239, 0.742, 23.087], [5.568, 0.754, 15.382], [4.238, 7.748, 21.512], [2.992, 0.744, 23.096], [5.653, 2.494, 21.986], [5.442, 7.83, 17.834], [1.277, 9.704, 18.067], [1.099, 2.51, 17.996], [9.49, 4.247, 21.501], [2.497, 3.886, 18.44], [9.489, 0.745, 21.505], [4.288, 2.498, 23.463], [5.47, 9.527, 19.852], [4.238, 0.748, 21.509], [0.406, 5.994, 21.987], [5.08, 0.27, 17.494], [6.128, 5.85, 16.122], [0.081, 2.504, 19.8], [9.487, 7.746, 21.502], [1.519, 7.746, 21.707], [-0.207, 0.72, 17.808], [9.537, 2.497, 23.461], [7.097, 9.495, 23.511], [7.096, 5.99, 23.516], [6.77, 9.444, 17.882], [5.653, 9.494, 21.989], [5.146, 2.374, 19.76], [8.903, 5.655, 14.597], [1.846, 2.495, 23.522], [9.331, 7.759, 19.311], [9.066, 0.836, 19.459], [3.058, 6.191, 19.24], [1.847, 9.495, 23.521], [0.152, 9.6, 19.868], [2.991, 7.745, 23.098], [6.768, 0.744, 21.695], [4.238, 4.252, 21.511], [1.518, 0.745, 21.708], [2.993, 9.193, 19.015], [0.406, 2.494, 21.99], [7.536, 1.048, 17.98], [6.741, 5.96, 17.92], [5.498, 5.949, 19.784], [9.538, 9.491, 23.461], [8.242, 7.741, 23.088], [9.207, 4.324, 19.405], [7.095, 2.492, 23.51], [4.188, 0.553, 19.242], [4.3, 7.752, 19.422], [0.405, 9.494, 21.99], [1.399, 5.856, 18.154], [6.769, 4.245, 21.696], [0.035, 4.33, 17.757], [6.799, 2.208, 15.228], [8.162, 9.486, 19.412], [6.765, 7.742, 21.703], [2.991, 4.244, 23.098], [9.537, 5.992, 23.458], [8.241, 4.242, 23.086], [0.166, 5.976, 19.881], [7.868, 4.187, 17.856], [4.288, 5.995, 23.473], [2.378, 1.068, 18.58], [1.845, 5.995, 23.518], [4.175, 4.344, 19.381], [0.438, 7.81, 18.003], [8.192, 6.073, 19.57], [4.29, 9.497, 23.467], [5.651, 5.992, 21.994], [7.786, 3.663, 13.176], [8.992, 1.056, 15.609], [7.031, 9.791, 15.9], [1.954, 6.168, 16.382], [1.03, 2.302, 16.011], [6.142, 5.606, 13.198], [5.279, 10.426, 13.578], [7.108, 7.443, 14.85], [0.699, 4.546, 15.009], [6.762, 2.732, 18.416], [5.371, 4.004, 17.872], [2.172, 1.046, 15.21], [1.845, 9.912, 16.125], [2.42, 7.749, 14.696], [4.858, 4.133, 15.086], [5.573, 8.1, 12.721], [3.842, 1.748, 15.413]]}, "run_times": ["melt and quench of 2 cells with the learned potential PET-MAD, 64 runs (161 atoms): 2,079 to 7,228 s each on 4 vCPUs (AMD EPYC, Intel Xeon).", "r²SCAN relaxation, 128 runs (161 atoms): 100 to 903 s each on 16 vCPUs (AMD EPYC, Intel Xeon).", "HSE06 single point, 4 runs (161 atoms): 386 to 603 s each on 16 vCPUs (AMD EPYC)."]}